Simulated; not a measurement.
{"material": "Nb₃Au₂ on CdS(10-10)", "family": "metallic compounds on III–V and II–VI semiconductors", "design": {"semiconductor": "CdS", "face": "(10-10)", "contact": "Nb3Au2"}, "name": "Nb₃Au₂ on CdS(10-10)", "semiconductor": "CdS", "semiconductor_face": "(10-10)", "contact": "Nb3Au2", "contact_structure": "relaxed from COD 1510447", "contact_space_group": "I4/mmm", "spin": "none, so any magnetic order is left out", "terminating_element": null, "segregated_element": null, "method": "Periodic cells of alternating semiconductor and contact, each with two interfaces and its own orientation of the contact, which takes the strain. The learned potential PET-MAD chose each cell's endings and arrangement. Our DFT code then relaxed all but the semiconductor's middle in r²SCAN (PAW, 480 eV). A barrier joins r²SCAN's Fermi level to the bulk's HSE06 band edges through the electrostatic potential in that middle, with spin–orbit coupling in the valence edge. It and the interface energy are means of the cell's two interfaces. The interface energy is against the bulk semiconductor and the strained contact, whose strain energy is the learned potential's, at the chemical potentials given, which are in the middle of any range that is left free, and against the pure element for any added atoms. That with no reservoir has each cell at the potentials that favour it least, of those that the two crystals allow. A relaxation has settled once its forces are under 0.12 eV/Å and the next step promises under 0.03 eV, or once they are under 0.35 eV/Å and two steps have gained under 0.03 eV.", "check_against_measurements": {"summary": "This method failed its comparison with measurements on such contacts. Against 47 published barriers of cleanly laid contacts on III–V crystals, nearly all pure metals and two on an antimony-covered face, it was 0.30 eV off (root mean square), and 0.19 eV too low on average. The difference between two contacts on one crystal was 0.22 eV off, which is worse than the 0.17 eV of predicting none, though the difference between two semiconductors under one metal did beat that. These compounds, the ordered alloys and interface energies are unchecked. So these values are this method's, and aren't known to be a real contact's.", "properties": {}}, "notes": ["every interface is clean and at 0 K; the search lets the outer 3 to 4 Å of each crystal mix, which for a reactive metal can take up most or all of the contact, as that may be only 11 Å thick", "the search is short and can miss the lowest arrangement, and the barriers have no image lowering or band bending", "the k-mesh is shifted to leave out the zone's centre, so states at a band's very edge aren't sampled; a negative barrier means that the Fermi level lies in the band, and its size is rough", "VASP supplied the band edges' small steps from the k-mesh to the true extrema, and the spin–orbit shift", "the comparison with measurements above has no II–VI crystal; in a separate one, electron barriers on ZnS, ZnTe and CdTe were nearly 0.4 eV too low"], "caution": "Some of these results are doubtful; see the notes after them.", "electron_barrier_eV": 0.1, "hole_barrier_eV": 2.06, "hse06_band_gap_eV": 2.16, "interface_energy_J_per_m2": 0.08, "interface_energy_with_no_reservoir_J_per_m2": 0.82, "values_are": "means over the cells", "cells_without_a_result": 0, "barrier_standard_error_eV": 0.17, "barrier_standard_error_is": "from these cells' scatter", "chemical_potentials_against_the_elements_eV": {"Cd": -0.81, "S": -0.81, "Nb": -0.16, "Au": -0.24}, "cells": [{"contact_face": "(001)", "contact_strains_percent": [4.8, -0.1], "area_angstrom2": 84.8, "formula": "Au28Cd41Nb63S48", "electron_barrier_eV": 0.26, "hole_barrier_eV": 1.9, "interface_energy_J_per_m2": -0.04, "rough_electron_barriers_at_the_semiconductors_upper_and_lower_faces_from_the_field_in_its_middle_eV": [0.45, 0.08], "depth_of_the_deepest_atom_whose_bonding_differs_from_the_bulks_angstrom": 4.1, "k_mesh": [4, 4, 1], "largest_force_eV_per_angstrom": 0.095, "relaxation_settled": true, "thickest_mixed_layer_angstrom": 0.0, "contact_atoms": 91, "contact_atoms_over_3.6_angstrom_from_the_semiconductors": 63, "structure_from_the_learned_potential": {"lattice_angstrom": [[4.17, 6.778, 0.0], [-8.341, 6.778, 0.0], [-5.119, -0.051, 46.173]], "species": ["Nb", "Nb", "Nb", "Nb", "Nb", "Nb", "Nb", "Nb", "Nb", "Nb", "Nb", "Nb", "Nb", "Nb", "Nb", "Nb", "Nb", "Nb", "Nb", "Nb", "Nb", "S", "S", "S", "S", "S", "Cd", "Cd", "Cd", "S", "S", "Cd", "Cd", "S", "Cd", "S", "S", "S", "Cd", "Cd", "S", "Cd", "Cd", "S", "S", "Cd", "Cd", "S", "Cd", "S", "Cd", "S", "Cd", "S", "Cd", "S", "Cd", "S", "Cd", "S", "Cd", "S", "Cd", "S", "Cd", "S", "Cd", "S", "Cd", "S", "Cd", "S", "Cd", "S", "Cd", "S", "Cd", "S", "Cd", "S", "Cd", "S", "Cd", "S", "Cd", "S", "Cd", "S", "Cd", "S", "Cd", "S", "Cd", "S", "Cd", "Cd", "S", "S", "S", "Cd", "Cd", "Cd", "Cd", "S", "S", "S", "S", "S", "S", "S", "Nb", "Nb", "Nb", "Nb", "Nb", "Nb", "Nb", "Nb", "Nb", "Nb", "Nb", "Nb", "Nb", "Nb", "Nb", "Nb", "Nb", "Nb", "Nb", "Nb", "Nb", "Au", "Au", "Au", "Au", "Au", "Au", "Au", "Au", "Au", "Au", "Au", "Au", "Au", "Au", "Nb", "Nb", "Nb", "Nb", "Nb", "Nb", "Nb", "Nb", "Nb", "Nb", "Nb", "Nb", "Nb", "Nb", "Nb", "Nb", "Nb", "Nb", "Nb", "Nb", "Nb", "Au", "Au", "Au", "Au", "Au", "Au", "Au", "Au", "Au", "Au", "Au", "Au", "Au", "Au"], "cartesian_positions_angstrom": [[-4.053, 11.682, -17.995], [2.495, 7.84, -17.991], [-0.507, 5.848, -17.991], [-2.302, 8.791, -17.988], [-3.434, 3.947, -17.985], [-5.245, 6.852, -17.978], [1.297, 2.96, -17.967], [1.913, 5.416, -16.554], [-2.897, 6.344, -16.538], [-1.646, 11.201, -16.531], [0.12, 8.339, -16.512], [-7.63, 7.317, -16.505], [-4.676, 9.268, -16.405], [-1.108, 3.44, -16.398], [-0.402, 6.01, -14.997], [1.329, 2.988, -14.988], [-2.158, 8.762, -14.966], [-4.064, 11.804, -14.942], [2.463, 7.732, -14.915], [-5.239, 6.803, -14.804], [-3.634, 3.943, -14.746], [-2.758, 6.329, -14.039], [-1.822, 11.198, -14.002], [1.89, 5.341, -13.997], [-7.636, 7.44, -13.916], [0.136, 8.282, -13.895], [-1.102, 3.486, -13.367], [-4.606, 9.229, -13.26], [-4.298, 6.757, -11.645], [-3.977, 4.194, -11.575], [-4.163, 10.876, -11.351], [-0.057, 6.652, -11.266], [-4.171, 13.401, -11.254], [-0.02, 4.127, -11.217], [-1.88, 10.161, -10.361], [-2.168, 7.6, -10.335], [2.064, 7.583, -10.284], [-6.276, 7.519, -10.169], [-6.219, 10.056, -10.084], [-2.184, 3.39, -10.036], [-2.064, 10.93, -7.906], [-2.11, 6.812, -7.881], [2.073, 6.77, -7.816], [2.097, 4.22, -7.764], [-2.096, 4.248, -7.712], [-6.254, 6.69, -7.741], [-4.206, 3.37, -6.589], [-0.019, 7.593, -6.652], [-4.128, 10.158, -6.609], [-4.172, 7.604, -6.63], [0.01, 3.369, -6.588], [-0.01, 0.816, -6.636], [0.0, 6.781, -4.214], [0.0, 4.226, -4.214], [-4.17, 6.781, -4.214], [-4.17, 4.226, -4.214], [0.0, 0.003, -4.214], [-4.17, 11.004, -4.214], [-2.085, 3.392, -3.01], [2.085, 7.615, -3.01], [-2.085, 10.169, -3.01], [-2.085, 7.615, -3.01], [2.085, 3.392, -3.01], [-6.256, 7.615, -3.01], [2.085, 6.781, -0.602], [2.085, 4.226, -0.602], [-2.085, 6.781, -0.602], [-2.085, 4.226, -0.602], [-6.256, 6.781, -0.602], [-2.085, 11.004, -0.602], [0.0, 3.392, 0.602], [0.0, 0.837, 0.602], [-4.17, 3.392, 0.602], [0.0, 7.615, 0.602], [-4.17, 10.169, 0.602], [-4.17, 7.615, 0.602], [0.0, 0.003, 3.01], [-4.17, 11.004, 3.01], [0.0, 6.781, 3.01], [0.0, 4.226, 3.01], [-4.17, 6.781, 3.01], [-4.17, 4.226, 3.01], [2.085, 3.392, 4.214], [-6.256, 7.615, 4.214], [-2.085, 3.392, 4.214], [2.085, 7.615, 4.214], [-2.085, 10.169, 4.214], [-2.085, 7.615, 4.214], [-6.355, 6.791, 6.617], [-2.187, 10.994, 6.569], [2.102, 6.786, 6.66], [2.104, 4.197, 6.65], [-2.073, 6.885, 6.651], [-2.06, 4.296, 6.618], [-0.004, 3.035, 7.273], [-0.052, 10.135, 7.461], [0.013, 7.62, 7.892], [-4.221, 7.523, 7.907], [-0.024, 0.716, 8.009], [-4.24, 10.095, 8.018], [-4.985, 6.179, 9.938], [-3.267, 11.534, 10.042], [0.239, 9.239, 10.117], [-3.158, 5.364, 12.152], [-5.0, 8.274, 12.146], [-1.403, 2.425, 12.164], [-0.253, 7.251, 12.183], [1.545, 4.391, 12.188], [-3.852, 13.132, 12.197], [-2.061, 10.139, 12.236], [-5.588, 5.828, 12.986], [0.385, 9.758, 13.05], [0.977, 1.978, 13.126], [-2.633, 7.749, 13.136], [2.129, 6.812, 13.138], [-0.831, 4.843, 13.141], [-4.441, 10.666, 13.158], [-3.246, 5.341, 14.728], [-5.022, 8.222, 14.73], [-1.443, 2.443, 14.738], [-3.804, 13.088, 14.75], [-0.246, 7.289, 14.749], [1.536, 4.376, 14.754], [-2.023, 10.198, 14.766], [-2.633, 7.756, 16.206], [0.946, 1.942, 16.208], [-0.851, 4.85, 16.211], [2.128, 6.804, 16.211], [-4.415, 10.67, 16.214], [0.343, 9.703, 16.212], [-5.614, 5.821, 16.217], [-3.229, 5.336, 17.708], [-5.012, 8.24, 17.704], [1.538, 4.37, 17.708], [-0.252, 7.274, 17.713], [-2.036, 10.172, 17.724], [-3.825, 13.081, 17.717], [-1.439, 2.43, 17.708], [-5.609, 5.82, 19.206], [0.946, 1.947, 19.202], [-0.844, 4.85, 19.202], [-2.633, 7.752, 19.206], [-4.421, 10.658, 19.204], [2.133, 6.787, 19.203], [0.351, 9.691, 19.205], [-3.227, 5.336, 20.702], [-5.015, 8.241, 20.702], [1.538, 4.369, 20.702], [-0.249, 7.274, 20.703], [-2.035, 10.177, 20.704], [-3.823, 13.083, 20.702], [-1.438, 2.432, 20.701], [-0.842, 4.856, 22.204], [-2.631, 7.762, 22.206], [-4.416, 10.665, 22.204], [2.136, 6.795, 22.204], [0.35, 9.697, 22.207], [-5.608, 5.824, 22.206], [0.944, 1.954, 22.204], [-3.224, 5.342, 23.703], [-5.015, 8.246, 23.705], [1.544, 4.376, 23.702], [-0.25, 7.277, 23.705], [-2.032, 10.182, 23.707], [-3.822, 13.088, 23.7], [-1.439, 2.439, 23.706], [-0.837, 4.852, 25.201], [-2.635, 7.761, 25.203], [-4.408, 10.656, 25.197], [2.135, 6.797, 25.198], [0.352, 9.694, 25.201], [-5.606, 5.823, 25.199], [0.94, 1.957, 25.2], [-3.224, 5.336, 26.69], [-5.026, 8.24, 26.705], [1.562, 4.374, 26.688], [-0.242, 7.272, 26.693], [-2.021, 10.175, 26.704], [-3.823, 13.085, 26.673], [-1.447, 2.435, 26.712]]}, "structure_relaxed_in_r2scan": {"lattice_angstrom": [[4.17, 6.778, 0.0], [-8.341, 6.778, 0.0], [-5.148, -0.079, 46.196]], "species": ["Nb", "Nb", "Nb", "Nb", "Nb", "Nb", "Nb", "Nb", "Nb", "Nb", "Nb", "Nb", "Nb", "Nb", "Nb", "Nb", "Nb", "Nb", "Nb", "Nb", "Nb", "S", "S", "S", "S", "S", "Cd", "Cd", "Cd", "S", "S", "Cd", "Cd", "S", "Cd", "S", "S", "S", "Cd", "Cd", "S", "Cd", "Cd", "S", "S", "Cd", "Cd", "S", "Cd", "S", "Cd", "S", "Cd", "S", "Cd", "S", "Cd", "S", "Cd", "S", "Cd", "S", "Cd", "S", "Cd", "S", "Cd", "S", "Cd", "S", "Cd", "S", "Cd", "S", "Cd", "S", "Cd", "S", "Cd", "S", "Cd", "S", "Cd", "S", "Cd", "S", "Cd", "S", "Cd", "S", "Cd", "S", "Cd", "S", "Cd", "Cd", "S", "S", "S", "Cd", "Cd", "Cd", "Cd", "S", "S", "S", "S", "S", "S", "S", "Nb", "Nb", "Nb", "Nb", "Nb", "Nb", "Nb", "Nb", "Nb", "Nb", "Nb", "Nb", "Nb", "Nb", "Nb", "Nb", "Nb", "Nb", "Nb", "Nb", "Nb", "Au", "Au", "Au", "Au", "Au", "Au", "Au", "Au", "Au", "Au", "Au", "Au", "Au", "Au", "Nb", "Nb", "Nb", "Nb", "Nb", "Nb", "Nb", "Nb", "Nb", "Nb", "Nb", "Nb", "Nb", "Nb", "Nb", "Nb", "Nb", "Nb", "Nb", "Nb", "Nb", "Au", "Au", "Au", "Au", "Au", "Au", "Au", "Au", "Au", "Au", "Au", "Au", "Au", "Au"], "cartesian_positions_angstrom": [[-4.044, 11.718, -18.004], [2.533, 7.83, -18.01], [-0.473, 5.888, -18.007], [-2.247, 8.799, -18.002], [-3.424, 3.975, -18.016], [-5.227, 6.854, -18.008], [1.321, 2.985, -17.998], [1.94, 5.406, -16.593], [-2.851, 6.364, -16.584], [-1.638, 11.206, -16.56], [0.14, 8.33, -16.52], [-7.594, 7.334, -16.536], [-4.624, 9.268, -16.431], [-1.067, 3.458, -16.437], [-0.35, 5.973, -14.991], [1.375, 2.995, -15.027], [-2.097, 8.756, -14.936], [-4.016, 11.815, -14.973], [2.463, 7.715, -14.952], [-5.221, 6.788, -14.826], [-3.586, 3.95, -14.809], [-2.726, 6.331, -14.089], [-1.795, 11.158, -14.02], [1.936, 5.29, -14.016], [-7.616, 7.491, -13.913], [0.214, 8.296, -13.869], [-1.07, 3.471, -13.38], [-4.569, 9.216, -13.286], [-4.35, 6.773, -11.676], [-4.009, 4.216, -11.533], [-4.175, 10.895, -11.363], [-0.091, 6.69, -11.344], [-4.195, 13.424, -11.32], [-0.048, 4.154, -11.199], [-1.91, 10.169, -10.344], [-2.191, 7.613, -10.338], [2.037, 7.599, -10.306], [-6.329, 7.54, -10.157], [-6.23, 10.07, -10.113], [-2.201, 3.406, -10.029], [-2.079, 10.937, -7.876], [-2.121, 6.81, -7.906], [2.062, 6.777, -7.852], [2.088, 4.228, -7.771], [-2.103, 4.252, -7.687], [-6.269, 6.697, -7.758], [-4.213, 3.36, -6.588], [-0.028, 7.591, -6.655], [-4.148, 10.153, -6.613], [-4.183, 7.603, -6.629], [0.011, 3.365, -6.593], [-0.03, 0.817, -6.63], [0.0, 6.781, -4.214], [0.0, 4.226, -4.214], [-4.17, 6.781, -4.214], [-4.17, 4.226, -4.214], [0.0, 0.003, -4.214], [-4.17, 11.004, -4.214], [-2.085, 3.392, -3.01], [2.085, 7.615, -3.01], [-2.085, 10.169, -3.01], [-2.085, 7.615, -3.01], [2.085, 3.392, -3.01], [-6.256, 7.615, -3.01], [2.085, 6.781, -0.602], [2.085, 4.226, -0.602], [-2.085, 6.781, -0.602], [-2.085, 4.226, -0.602], [-6.256, 6.781, -0.602], [-2.085, 11.004, -0.602], [0.0, 3.392, 0.602], [0.0, 0.837, 0.602], [-4.17, 3.392, 0.602], [0.0, 7.615, 0.602], [-4.17, 10.169, 0.602], [-4.17, 7.615, 0.602], [0.0, 0.003, 3.01], [-4.17, 11.004, 3.01], [0.0, 6.781, 3.01], [0.0, 4.226, 3.01], [-4.17, 6.781, 3.01], [-4.17, 4.226, 3.01], [2.085, 3.392, 4.214], [-6.256, 7.615, 4.214], [-2.085, 3.392, 4.214], [2.085, 7.615, 4.214], [-2.085, 10.169, 4.214], [-2.085, 7.615, 4.214], [-6.338, 6.803, 6.637], [-2.238, 11.011, 6.541], [2.074, 6.833, 6.706], [2.082, 4.236, 6.633], [-2.055, 6.954, 6.696], [-2.04, 4.35, 6.582], [-0.014, 3.084, 7.307], [-0.063, 10.316, 7.544], [0.019, 7.746, 7.921], [-4.221, 7.484, 7.94], [-0.019, 0.751, 8.004], [-4.266, 10.045, 7.991], [-4.777, 5.567, 9.744], [-3.446, 11.666, 9.985], [0.172, 9.381, 10.156], [-3.181, 5.327, 12.174], [-5.01, 8.206, 12.134], [-1.412, 2.421, 12.164], [-0.252, 7.275, 12.161], [1.548, 4.388, 12.16], [-3.838, 13.137, 12.195], [-2.037, 10.164, 12.231], [-5.586, 5.821, 13.03], [0.401, 9.733, 13.103], [0.989, 1.965, 13.108], [-2.632, 7.742, 13.136], [2.107, 6.792, 13.129], [-0.81, 4.839, 13.131], [-4.472, 10.617, 13.129], [-3.216, 5.347, 14.772], [-5.015, 8.237, 14.758], [-1.42, 2.435, 14.776], [-3.818, 13.072, 14.774], [-0.242, 7.269, 14.775], [1.543, 4.363, 14.775], [-2.039, 10.178, 14.792], [-2.626, 7.748, 16.249], [0.949, 1.926, 16.237], [-0.833, 4.839, 16.258], [2.133, 6.792, 16.247], [-4.417, 10.662, 16.253], [0.357, 9.699, 16.234], [-5.608, 5.812, 16.225], [-3.222, 5.329, 17.725], [-5.009, 8.237, 17.718], [1.544, 4.361, 17.724], [-0.246, 7.272, 17.725], [-2.032, 10.172, 17.731], [-3.823, 13.079, 17.726], [-1.431, 2.418, 17.728], [-5.606, 5.818, 19.22], [0.951, 1.942, 19.23], [-0.84, 4.846, 19.232], [-2.63, 7.75, 19.23], [-4.415, 10.66, 19.233], [2.136, 6.781, 19.232], [0.354, 9.688, 19.225], [-3.228, 5.33, 20.698], [-5.009, 8.234, 20.7], [1.542, 4.362, 20.698], [-0.247, 7.271, 20.699], [-2.028, 10.172, 20.698], [-3.815, 13.078, 20.698], [-1.436, 2.425, 20.7], [-0.841, 4.848, 22.218], [-2.627, 7.754, 22.219], [-4.416, 10.658, 22.221], [2.138, 6.785, 22.216], [0.352, 9.689, 22.218], [-5.607, 5.817, 22.213], [0.948, 1.943, 22.219], [-3.221, 5.33, 23.726], [-5.015, 8.242, 23.736], [1.547, 4.371, 23.734], [-0.252, 7.27, 23.734], [-2.033, 10.173, 23.736], [-3.825, 13.078, 23.723], [-1.427, 2.433, 23.737], [-0.841, 4.846, 25.209], [-2.634, 7.759, 25.207], [-4.408, 10.651, 25.215], [2.132, 6.802, 25.204], [0.36, 9.687, 25.208], [-5.611, 5.816, 25.196], [0.946, 1.953, 25.213], [-3.234, 5.337, 26.684], [-5.016, 8.226, 26.724], [1.549, 4.376, 26.7], [-0.251, 7.268, 26.704], [-2.02, 10.177, 26.726], [-3.822, 13.086, 26.68], [-1.437, 2.428, 26.744]]}}, {"contact_face": "(001)", "contact_strains_percent": [-0.4, -1.9], "area_angstrom2": 113.1, "formula": "Au40Cd50Nb90S55", "electron_barrier_eV": -0.07, "hole_barrier_eV": 2.23, "interface_energy_J_per_m2": 0.2, "rough_electron_barriers_at_the_semiconductors_upper_and_lower_faces_from_the_field_in_its_middle_eV": [0.15, -0.28], "depth_of_the_deepest_atom_whose_bonding_differs_from_the_bulks_angstrom": 4.1, "k_mesh": [4, 2, 1], "largest_force_eV_per_angstrom": 0.119, "relaxation_settled": true, "thickest_mixed_layer_angstrom": 0.0, "contact_atoms": 130, "contact_atoms_over_3.6_angstrom_from_the_semiconductors": 90, "structure_from_the_learned_potential": {"lattice_angstrom": [[0.0, 6.778, 0.0], [-16.681, 0.0, 0.0], [-7.452, -0.24, 43.464]], "species": ["Nb", "Nb", "Nb", "Nb", "Nb", "Nb", "Nb", "Nb", "Nb", "Nb", "Nb", "Nb", "Nb", "Nb", "Nb", "Nb", "Nb", "Nb", "Nb", "Nb", "Nb", "Nb", "Nb", "Nb", "Nb", "Nb", "Nb", "Nb", "Nb", "Nb", "S", "S", "S", "S", "S", "S", "Cd", "Cd", "Cd", "Cd", "S", "S", "Cd", "Cd", "Cd", "Cd", "S", "S", "Cd", "S", "Cd", "S", "Cd", "S", "Cd", "S", "Cd", "S", "Cd", "S", "Cd", "S", "Cd", "S", "Cd", "S", "Cd", "S", "Cd", "S", "Cd", "S", "Cd", "S", "Cd", "S", "Cd", "S", "Cd", "S", "Cd", "S", "Cd", "S", "Cd", "S", "Cd", "S", "Cd", "S", "Cd", "S", "Cd", "S", "Cd", "S", "Cd", "S", "Cd", "S", "Cd", "S", "Cd", "S", "Cd", "S", "Cd", "S", "Cd", "S", "Cd", "S", "Cd", "Cd", "S", "S", "S", "Cd", "S", "Cd", "Cd", "Cd", "Cd", "S", "Cd", "Cd", "Cd", "S", "S", "S", "S", "S", "S", "S", "S", "Nb", "Nb", "Nb", "Nb", "Nb", "Nb", "Nb", "Nb", "Nb", "Nb", "Nb", "Nb", "Nb", "Nb", "Nb", "Nb", "Nb", "Nb", "Nb", "Nb", "Nb", "Nb", "Nb", "Nb", "Nb", "Nb", "Nb", "Nb", "Nb", "Nb", "Au", "Au", "Au", "Au", "Au", "Au", "Au", "Au", "Au", "Au", "Au", "Au", "Au", "Au", "Au", "Au", "Au", "Au", "Au", "Au", "Nb", "Nb", "Nb", "Nb", "Nb", "Nb", "Nb", "Nb", "Nb", "Nb", "Nb", "Nb", "Nb", "Nb", "Nb", "Nb", "Nb", "Nb", "Nb", "Nb", "Nb", "Nb", "Nb", "Nb", "Nb", "Nb", "Nb", "Nb", "Nb", "Nb", "Au", "Au", "Au", "Au", "Au", "Au", "Au", "Au", "Au", "Au", "Au", "Au", "Au", "Au", "Au", "Au", "Au", "Au", "Au", "Au"], "cartesian_positions_angstrom": [[-8.353, 4.636, -14.74], [-5.003, 4.634, -14.723], [-11.703, 4.633, -14.725], [-1.682, 4.637, -14.71], [-15.027, 4.639, -14.709], [-8.353, 1.305, -14.714], [-11.696, 1.303, -14.707], [-5.009, 1.304, -14.704], [-15.019, 1.283, -14.692], [-1.686, 1.284, -14.692], [-10.023, 6.366, -13.248], [-6.676, 6.366, -13.245], [-13.376, 6.35, -13.202], [-3.324, 6.352, -13.2], [-0.01, 2.958, -13.179], [-0.01, 6.338, -13.134], [-10.028, 2.961, -13.128], [-6.672, 2.961, -13.127], [-13.377, 2.956, -13.105], [-3.323, 2.957, -13.103], [-8.347, 4.745, -11.674], [-11.703, 4.743, -11.662], [-4.992, 4.744, -11.659], [-8.348, 1.219, -11.563], [-4.996, 1.207, -11.551], [-11.697, 1.207, -11.554], [-15.074, 4.669, -11.536], [-1.621, 4.668, -11.532], [-15.061, 1.214, -11.512], [-1.633, 1.215, -11.508], [-10.016, 6.326, -10.59], [-6.68, 6.329, -10.585], [-0.004, 2.924, -10.575], [-13.366, 6.33, -10.564], [-3.328, 6.329, -10.562], [-0.006, 6.34, -10.456], [-6.711, 2.971, -9.85], [-9.988, 2.967, -9.846], [-3.477, 2.947, -9.808], [-13.215, 2.948, -9.81], [-2.107, 4.069, -7.874], [-14.574, 4.071, -7.872], [-10.432, -0.052, -7.826], [-6.248, -0.06, -7.817], [-2.086, 6.598, -7.85], [-14.589, 6.598, -7.843], [-6.249, 4.195, -7.658], [-10.431, 4.201, -7.656], [-8.34, 3.354, -6.531], [-8.34, 0.804, -6.688], [-4.146, 3.343, -6.528], [-4.143, 0.781, -6.697], [-16.681, 3.312, -6.614], [-16.68, 0.74, -6.727], [-12.533, 3.346, -6.528], [-12.534, 0.784, -6.696], [-4.17, 0.003, -4.214], [-4.17, 4.226, -4.214], [-16.681, 0.003, -4.214], [-16.681, 4.226, -4.214], [-12.511, 0.003, -4.214], [-12.511, 4.226, -4.214], [-8.341, 0.003, -4.214], [-8.341, 4.226, -4.214], [-6.256, 3.392, -3.01], [-6.256, 0.837, -3.01], [-2.085, 3.392, -3.01], [-2.085, 0.837, -3.01], [-14.596, 3.392, -3.01], [-14.596, 0.837, -3.01], [-10.426, 3.392, -3.01], [-10.426, 0.837, -3.01], [-2.085, 0.003, -0.602], [-2.085, 4.226, -0.602], [-14.596, 0.003, -0.602], [-14.596, 4.226, -0.602], [-10.426, 0.003, -0.602], [-10.426, 4.226, -0.602], [-6.256, 0.003, -0.602], [-6.256, 4.226, -0.602], [-4.17, 3.392, 0.602], [-4.17, 0.837, 0.602], [-16.681, 3.392, 0.602], [-16.681, 0.837, 0.602], [-12.511, 3.392, 0.602], [-12.511, 0.837, 0.602], [-8.341, 3.392, 0.602], [-8.341, 0.837, 0.602], [-16.681, 0.003, 3.01], [-16.681, 4.226, 3.01], [-12.511, 0.003, 3.01], [-12.511, 4.226, 3.01], [-8.341, 0.003, 3.01], [-8.341, 4.226, 3.01], [-4.17, 0.003, 3.01], [-4.17, 4.226, 3.01], [-2.085, 3.392, 4.214], [-2.085, 0.837, 4.214], [-14.596, 3.392, 4.214], [-14.596, 0.837, 4.214], [-10.426, 3.392, 4.214], [-10.426, 0.837, 4.214], [-6.256, 3.392, 4.214], [-6.256, 0.837, 4.214], [-14.726, 0.023, 6.585], [-14.612, 4.248, 6.594], [-10.31, 0.031, 6.622], [-10.266, 4.241, 6.592], [-6.235, 0.019, 6.674], [-6.3, 4.196, 6.645], [-2.265, 0.032, 6.621], [-2.03, 4.217, 6.665], [-4.183, 3.071, 7.277], [-12.403, 3.467, 7.574], [-12.562, 0.914, 7.615], [-0.099, 0.873, 7.884], [-4.206, 0.746, 8.011], [0.016, 3.432, 7.977], [-8.324, 0.734, 8.05], [-8.299, 3.28, 8.098], [-0.179, 5.872, 9.629], [-8.635, 5.436, 9.734], [-14.777, 4.083, 10.025], [-12.26, 4.37, 10.073], [-12.536, 0.77, 10.069], [-10.751, 2.675, 11.484], [-10.7, 6.106, 11.577], [-0.855, 6.119, 12.161], [-4.102, 2.726, 12.186], [-4.099, 6.115, 12.192], [-0.83, 2.718, 12.195], [-7.393, 2.728, 12.208], [-7.345, 6.133, 12.238], [-14.272, 6.105, 12.244], [-14.26, 2.666, 12.265], [-12.618, 4.393, 13.145], [-2.465, 4.42, 13.173], [-2.467, 1.026, 13.174], [-5.732, 4.419, 13.168], [-12.6, 0.997, 13.141], [-5.73, 1.042, 13.175], [-15.899, 1.007, 13.208], [-8.981, 4.423, 13.194], [-15.916, 4.418, 13.24], [-8.991, 1.036, 13.213], [-10.805, 2.725, 14.681], [-10.81, 6.102, 14.703], [-4.12, 6.116, 14.841], [-4.121, 2.731, 14.845], [-0.828, 2.719, 14.859], [-7.438, 2.731, 14.839], [-14.147, 6.104, 14.853], [-7.44, 6.114, 14.859], [-0.826, 6.11, 14.884], [-14.151, 2.723, 14.866], [-9.173, 1.034, 16.316], [-12.433, 4.413, 16.324], [-12.435, 1.028, 16.323], [-9.172, 4.42, 16.323], [-5.796, 1.035, 16.37], [-2.472, 4.42, 16.385], [-2.47, 1.032, 16.383], [-5.796, 4.422, 16.371], [-15.81, 4.417, 16.384], [-15.808, 1.029, 16.387], [-4.139, 2.724, 17.918], [-0.794, 2.722, 17.92], [-14.111, 2.721, 17.895], [-10.802, 2.722, 17.877], [-7.492, 2.723, 17.879], [-4.14, 6.114, 17.916], [-0.795, 6.112, 17.929], [-14.109, 6.109, 17.888], [-10.802, 6.112, 17.879], [-7.493, 6.115, 17.884], [-2.467, 4.416, 19.48], [-15.792, 4.416, 19.468], [-12.462, 4.416, 19.468], [-9.141, 4.415, 19.463], [-5.819, 4.417, 19.466], [-2.467, 1.028, 19.481], [-15.791, 1.026, 19.468], [-12.462, 1.026, 19.467], [-9.141, 1.028, 19.463], [-5.818, 1.028, 19.467], [-4.14, 2.723, 21.005], [-0.789, 2.723, 21.006], [-14.132, 2.722, 21.004], [-10.801, 2.722, 21.002], [-7.475, 2.723, 21.003], [-4.14, 6.112, 21.006], [-0.79, 6.112, 21.007], [-14.131, 6.111, 21.005], [-10.8, 6.111, 21.003], [-7.475, 6.111, 21.003], [-5.803, 1.032, 22.559], [-2.464, 1.033, 22.558], [-15.802, 1.033, 22.558], [-12.464, 1.033, 22.557], [-9.134, 1.032, 22.558], [-5.803, 4.42, 22.559], [-2.464, 4.42, 22.559], [-15.802, 4.42, 22.558], [-12.464, 4.42, 22.558], [-9.134, 4.42, 22.558], [-4.135, 2.728, 24.114], [-0.793, 2.729, 24.112], [-14.134, 2.729, 24.112], [-10.795, 2.728, 24.115], [-7.467, 2.728, 24.116], [-4.132, 6.116, 24.112], [-0.793, 6.117, 24.109], [-14.134, 6.116, 24.11], [-10.798, 6.115, 24.113], [-7.467, 6.115, 24.114], [-5.802, 1.021, 25.645], [-2.465, 1.029, 25.64], [-15.804, 1.028, 25.639], [-12.463, 1.028, 25.641], [-9.128, 1.022, 25.646], [-5.803, 4.428, 25.649], [-2.465, 4.424, 25.643], [-15.804, 4.427, 25.643], [-12.464, 4.425, 25.644], [-9.128, 4.428, 25.65], [-4.14, 2.719, 27.206], [-0.798, 2.722, 27.198], [-14.131, 2.722, 27.199], [-10.791, 2.719, 27.207], [-7.465, 2.716, 27.204], [-4.13, 6.117, 27.221], [-0.797, 6.121, 27.213], [-14.131, 6.121, 27.215], [-10.8, 6.118, 27.223], [-7.465, 6.115, 27.25]]}, "structure_relaxed_in_r2scan": {"lattice_angstrom": [[0.0, 6.778, 0.0], [-16.681, 0.0, 0.0], [-7.457, -0.241, 43.414]], "species": ["Nb", "Nb", "Nb", "Nb", "Nb", "Nb", "Nb", "Nb", "Nb", "Nb", "Nb", "Nb", "Nb", "Nb", "Nb", "Nb", "Nb", "Nb", "Nb", "Nb", "Nb", "Nb", "Nb", "Nb", "Nb", "Nb", "Nb", "Nb", "Nb", "Nb", "S", "S", "S", "S", "S", "S", "Cd", "Cd", "Cd", "Cd", "S", "S", "Cd", "Cd", "Cd", "Cd", "S", "S", "Cd", "S", "Cd", "S", "Cd", "S", "Cd", "S", "Cd", "S", "Cd", "S", "Cd", "S", "Cd", "S", "Cd", "S", "Cd", "S", "Cd", "S", "Cd", "S", "Cd", "S", "Cd", "S", "Cd", "S", "Cd", "S", "Cd", "S", "Cd", "S", "Cd", "S", "Cd", "S", "Cd", "S", "Cd", "S", "Cd", "S", "Cd", "S", "Cd", "S", "Cd", "S", "Cd", "S", "Cd", "S", "Cd", "S", "Cd", "S", "Cd", "S", "Cd", "S", "Cd", "Cd", "S", "S", "S", "Cd", "S", "Cd", "Cd", "Cd", "Cd", "S", "Cd", "Cd", "Cd", "S", "S", "S", "S", "S", "S", "S", "S", "Nb", "Nb", "Nb", "Nb", "Nb", "Nb", "Nb", "Nb", "Nb", "Nb", "Nb", "Nb", "Nb", "Nb", "Nb", "Nb", "Nb", "Nb", "Nb", "Nb", "Nb", "Nb", "Nb", "Nb", "Nb", "Nb", "Nb", "Nb", "Nb", "Nb", "Au", "Au", "Au", "Au", "Au", "Au", "Au", "Au", "Au", "Au", "Au", "Au", "Au", "Au", "Au", "Au", "Au", "Au", "Au", "Au", "Nb", "Nb", "Nb", "Nb", "Nb", "Nb", "Nb", "Nb", "Nb", "Nb", "Nb", "Nb", "Nb", "Nb", "Nb", "Nb", "Nb", "Nb", "Nb", "Nb", "Nb", "Nb", "Nb", "Nb", "Nb", "Nb", "Nb", "Nb", "Nb", "Nb", "Au", "Au", "Au", "Au", "Au", "Au", "Au", "Au", "Au", "Au", "Au", "Au", "Au", "Au", "Au", "Au", "Au", "Au", "Au", "Au"], "cartesian_positions_angstrom": [[-8.348, 4.658, -14.685], [-5.014, 4.649, -14.672], [-11.684, 4.649, -14.672], [-1.681, 4.644, -14.664], [-15.02, 4.645, -14.666], [-8.348, 1.296, -14.691], [-11.688, 1.297, -14.682], [-5.01, 1.298, -14.681], [-15.021, 1.271, -14.663], [-1.68, 1.272, -14.661], [-10.025, 6.385, -13.226], [-6.67, 6.385, -13.226], [-13.38, 6.358, -13.196], [-3.317, 6.357, -13.195], [-0.009, 2.958, -13.18], [-0.008, 6.329, -13.116], [-10.026, 2.981, -13.114], [-6.67, 2.981, -13.115], [-13.366, 2.966, -13.084], [-3.331, 2.966, -13.083], [-8.346, 4.758, -11.687], [-11.718, 4.757, -11.68], [-4.976, 4.757, -11.679], [-8.346, 1.256, -11.612], [-4.972, 1.221, -11.595], [-11.721, 1.221, -11.596], [-15.089, 4.665, -11.525], [-1.607, 4.664, -11.523], [-15.082, 1.221, -11.517], [-1.614, 1.221, -11.515], [-10.016, 6.362, -10.562], [-6.679, 6.362, -10.562], [-0.006, 2.919, -10.59], [-13.392, 6.334, -10.552], [-3.304, 6.333, -10.551], [-0.006, 6.354, -10.389], [-6.704, 2.997, -9.877], [-9.989, 2.998, -9.878], [-3.537, 2.94, -9.819], [-13.157, 2.941, -9.821], [-2.119, 4.077, -7.882], [-14.566, 4.076, -7.879], [-10.437, -0.03, -7.837], [-6.243, -0.029, -7.837], [-2.072, 6.618, -7.897], [-14.61, 6.616, -7.892], [-6.257, 4.23, -7.629], [-10.426, 4.229, -7.628], [-8.342, 3.365, -6.554], [-8.34, 0.82, -6.675], [-4.158, 3.348, -6.554], [-4.131, 0.785, -6.682], [-16.684, 3.317, -6.651], [-16.682, 0.746, -6.695], [-12.526, 3.348, -6.554], [-12.55, 0.785, -6.683], [-4.17, 0.003, -4.214], [-4.17, 4.226, -4.214], [-16.681, 0.003, -4.214], [-16.681, 4.226, -4.214], [-12.511, 0.003, -4.214], [-12.511, 4.226, -4.214], [-8.341, 0.003, -4.214], [-8.341, 4.226, -4.214], [-6.256, 3.392, -3.01], [-6.256, 0.837, -3.01], [-2.085, 3.392, -3.01], [-2.085, 0.837, -3.01], [-14.596, 3.392, -3.01], [-14.596, 0.837, -3.01], [-10.426, 3.392, -3.01], [-10.426, 0.837, -3.01], [-2.085, 0.003, -0.602], [-2.085, 4.226, -0.602], [-14.596, 0.003, -0.602], [-14.596, 4.226, -0.602], [-10.426, 0.003, -0.602], [-10.426, 4.226, -0.602], [-6.256, 0.003, -0.602], [-6.256, 4.226, -0.602], [-4.17, 3.392, 0.602], [-4.17, 0.837, 0.602], [-16.681, 3.392, 0.602], [-16.681, 0.837, 0.602], [-12.511, 3.392, 0.602], [-12.511, 0.837, 0.602], [-8.341, 3.392, 0.602], [-8.341, 0.837, 0.602], [-16.681, 0.003, 3.01], [-16.681, 4.226, 3.01], [-12.511, 0.003, 3.01], [-12.511, 4.226, 3.01], [-8.341, 0.003, 3.01], [-8.341, 4.226, 3.01], [-4.17, 0.003, 3.01], [-4.17, 4.226, 3.01], [-2.085, 3.392, 4.214], [-2.085, 0.837, 4.214], [-14.596, 3.392, 4.214], [-14.596, 0.837, 4.214], [-10.426, 3.392, 4.214], [-10.426, 0.837, 4.214], [-6.256, 3.392, 4.214], [-6.256, 0.837, 4.214], [-14.712, 0.038, 6.611], [-14.614, 4.266, 6.588], [-10.299, 0.029, 6.632], [-10.273, 4.252, 6.555], [-6.253, 0.026, 6.702], [-6.279, 4.216, 6.609], [-2.229, 0.066, 6.639], [-2.063, 4.251, 6.636], [-4.192, 3.092, 7.291], [-12.394, 3.513, 7.598], [-12.544, 0.944, 7.603], [-0.075, 0.902, 7.9], [-4.195, 0.764, 8.006], [-0.006, 3.463, 7.966], [-8.325, 0.736, 8.046], [-8.28, 3.283, 8.102], [-0.329, 5.815, 9.61], [-8.647, 5.376, 9.784], [-14.825, 4.127, 10.116], [-12.284, 4.381, 10.074], [-12.424, 0.8, 10.074], [-10.743, 2.693, 11.552], [-10.703, 6.111, 11.649], [-0.86, 6.107, 12.172], [-4.141, 2.723, 12.184], [-4.13, 6.108, 12.191], [-0.841, 2.714, 12.21], [-7.452, 2.724, 12.201], [-7.376, 6.124, 12.232], [-14.244, 6.104, 12.251], [-14.207, 2.644, 12.272], [-12.628, 4.388, 13.19], [-2.5, 4.409, 13.213], [-2.504, 1.026, 13.227], [-5.752, 4.409, 13.211], [-12.609, 0.993, 13.199], [-5.745, 1.037, 13.214], [-15.91, 1.01, 13.254], [-9.009, 4.428, 13.277], [-15.925, 4.399, 13.268], [-8.979, 1.025, 13.316], [-10.804, 2.721, 14.718], [-10.807, 6.098, 14.747], [-4.131, 6.107, 14.861], [-4.13, 2.724, 14.865], [-0.826, 2.709, 14.884], [-7.457, 2.722, 14.872], [-14.153, 6.094, 14.869], [-7.459, 6.109, 14.887], [-0.825, 6.103, 14.884], [-14.148, 2.711, 14.875], [-9.128, 1.029, 16.361], [-12.455, 4.407, 16.316], [-12.44, 1.01, 16.326], [-9.139, 4.413, 16.349], [-5.776, 1.03, 16.4], [-2.467, 4.41, 16.397], [-2.468, 1.023, 16.406], [-5.78, 4.412, 16.388], [-15.835, 4.406, 16.399], [-15.82, 1.014, 16.414], [-4.129, 2.724, 17.913], [-0.801, 2.715, 17.913], [-14.112, 2.712, 17.869], [-10.801, 2.718, 17.858], [-7.475, 2.724, 17.885], [-4.13, 6.099, 17.91], [-0.801, 6.102, 17.916], [-14.113, 6.099, 17.875], [-10.795, 6.101, 17.862], [-7.478, 6.104, 17.886], [-2.462, 4.412, 19.5], [-15.792, 4.405, 19.476], [-12.459, 4.409, 19.462], [-9.136, 4.411, 19.474], [-5.81, 4.414, 19.49], [-2.465, 1.021, 19.497], [-15.792, 1.023, 19.475], [-12.457, 1.02, 19.464], [-9.138, 1.024, 19.472], [-5.808, 1.022, 19.484], [-4.134, 2.717, 21.022], [-0.787, 2.715, 21.018], [-14.124, 2.716, 21.005], [-10.802, 2.718, 21.007], [-7.474, 2.716, 21.018], [-4.134, 6.105, 21.024], [-0.783, 6.105, 21.017], [-14.126, 6.104, 21.007], [-10.804, 6.103, 21.008], [-7.474, 6.108, 21.02], [-5.801, 1.025, 22.556], [-2.462, 1.025, 22.555], [-15.801, 1.025, 22.545], [-12.465, 1.025, 22.542], [-9.134, 1.024, 22.551], [-5.8, 4.414, 22.557], [-2.462, 4.414, 22.555], [-15.802, 4.414, 22.546], [-12.465, 4.414, 22.54], [-9.133, 4.414, 22.552], [-4.139, 2.724, 24.093], [-0.791, 2.726, 24.082], [-14.133, 2.725, 24.076], [-10.794, 2.723, 24.083], [-7.467, 2.721, 24.094], [-4.13, 6.112, 24.089], [-0.796, 6.115, 24.079], [-14.13, 6.116, 24.073], [-10.799, 6.112, 24.081], [-7.468, 6.112, 24.086], [-5.803, 1.018, 25.627], [-2.466, 1.039, 25.619], [-15.803, 1.029, 25.616], [-12.463, 1.038, 25.614], [-9.131, 1.02, 25.624], [-5.806, 4.421, 25.63], [-2.466, 4.411, 25.619], [-15.803, 4.427, 25.609], [-12.462, 4.412, 25.613], [-9.128, 4.42, 25.628], [-4.144, 2.723, 27.222], [-0.793, 2.734, 27.203], [-14.134, 2.733, 27.201], [-10.788, 2.723, 27.222], [-7.467, 2.712, 27.217], [-4.122, 6.114, 27.214], [-0.799, 6.116, 27.197], [-14.128, 6.116, 27.197], [-10.809, 6.114, 27.213], [-7.468, 6.108, 27.245]]}}], "notes_on_the_results": {"notes": ["in cells 1 and 2 the two interfaces together are rich in the semiconductor's anions, as the search could choose among a face's endings and add atoms; a real contact with fewer to draw on could have another barrier", "at electron barriers under 0.18 eV the Fermi level is inside r²SCAN's own conduction band, whose electrons may hold the barrier up", "a negative interface energy may mean that the two crystals gain by reacting, or may come from where a free chemical potential was put in its range. The barrier is that of the arrangements found, and another search could give a different one", "the search could add or remove atoms at the chemical potentials given, as if from a reservoir, and the interface energy includes what that gained; had the two crystals been their only source, with pure elements left over, the same cells would give 0.82 J/m², or less if those elements reacted in turn", "the calculated gap is 0.2 to 0.4 eV narrower than the measured one"]}, "run_times": ["structure search with the learned potential PET-MAD, 2 runs (180 to 235 atoms): 902 to 934 s each on 16 vCPUs (AMD EPYC).", "r²SCAN relaxation in our DFT code (180 atoms): 686 s on 16 vCPUs (Intel Xeon).", "r²SCAN single point in our DFT code (180 atoms): 975 s on 60 vCPUs (Intel Xeon).", "r²SCAN relaxation in our DFT code (235 atoms): 451 s on 60 vCPUs (AMD EPYC).", "r²SCAN single point in our DFT code (235 atoms): 278 s on 60 vCPUs (AMD EPYC)."]}